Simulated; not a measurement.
{"material": "amorphous SiO₂/largely crystalline HfO₂ with an oxide layer of 75% V and 25% Ge", "family": "dipole layers between amorphous silica and largely crystalline hafnia", "design": {"dopant": "Ge", "codopant": "V", "share": 75}, "added_cations_1e14_per_cm2": {"Ge": 1.81, "V": 5.44}, "method": "Learned potentials made this structure. NEP89 quenched the two films, and PET-MAD relaxed them, and then, with every mass set to 25 u, melted the middle of the stack at 5000 K, held it at 3200 K for 4.5 ps, cooled it to 1400 K in 9 ps and then to 100 K, and relaxed it. r²SCAN at 500 eV (PAW, Γ point, dipole correction) then relaxed it for up to 12 steps, towards 0.12 eV/Å. Atoms tagged 0 stayed where the potentials put them, and those tagged 2 moved as one body. The undoped stacks' and crystalline oxides' values were calculated beforehand in the DFT code, with the same PAW files. A threshold shift is the vacuum step of a blank, which is the same stack with a layer of HfO₂, less this stack's.", "check_against_measurements": "This method missed its check: for six elements, differences between mean shifts were 0.32 V off, where 0.25 was allowed and predicting no change gives 0.44. That supports a large change's direction, and not its size. The other quantities are unchecked. No measured shift was compared for Ge. No measured shift was compared for V.", "limits": "There is no silicon channel, gate metal or fixed charge, and the layer was put at the interface by hand. The potentials have no explicit long-range electrostatics. PET-MAD's energies favour large dipoles more than r²SCAN's do, so it probably exaggerates differences between layers. The slab's free faces can set its gap. The melt's height is fixed by an assumed volume for each oxide, which the added thickness mostly repeats.", "note": "This is one small glass. Its step scatters from glass to glass by 0.6 to 1.2 V, depending on the layer, so only the mean of many is a prediction. A state's shares are as the DFT code divides it among the atoms, and another division would give other shares.", "zero_of_the_shifts": "The blank only adds HfO₂ to HfO₂, which should shift nothing, yet its vacuum step lies 0.26 ± 0.05 V from that of the stack with no layer, for an unknown cause. So the zero of these shifts is unsure by about that much, and those from the blank were mostly more negative than the measured ones.", "threshold_shift_of_all_cells_V": {"mean": -0.283, "standard_error": 0.065, "cells": 126, "mean_from_the_stack_with_no_layer": -0.012}, "r2SCAN": {"vacuum_step_hafnia_less_silica_eV": -1.275, "slab_gap_eV": 2.472, "highest_filled_state_shares": {"O": 0.93, "Si": 0.0, "Hf": 0.05, "V": 0.01, "Ge": 0.0}, "lowest_empty_state_shares": {"O": 0.26, "Si": 0.0, "Hf": 0.02, "V": 0.72, "Ge": 0.0}, "threshold_shift_V": -0.218, "largest_force_left_eV_per_angstrom": 0.118, "dopants": {"Ge": {"effective_coordination_number": 4.41, "oxygen_bond_angstrom": 1.798, "share_of_its_oxygens_on_Si": 0.0, "share_of_its_oxygens_on_Hf": 0.56}, "V": {"effective_coordination_number": 3.81, "oxygen_bond_angstrom": 1.72, "share_of_its_oxygens_on_Si": 0.08, "share_of_its_oxygens_on_Hf": 0.54}}, "Si_O_Si_bridges": 47, "oxygens_on_one_Si": 2, "O_O_bonds": 0}, "HSE06_on_that_structure": {"vacuum_step_hafnia_less_silica_eV": -1.313, "slab_gap_eV": 3.618}, "structure_from_the_learned_potentials": {"cell_angstrom": [10.5, 10.5, 30.0], "elements": "O Si Si O O Si Si O O Si O O Si O O O O O Si O O O O O O O O O Si O O Si O O O Si Si O O O Si O O O Si O O Si O O Si Si Si O Si O O O O Si O O Si Si Si O Si Si O O O O Hf Hf O Hf Hf O O O Hf Hf O O O O O O O O O O Hf O O O Hf Hf Hf O O O O O O Hf O Hf O O O O O O O O O Hf Hf Hf O O O Hf O O O Hf O O Hf Hf Hf O O Hf O O Hf O O Hf O Hf O O V O O O O O O V V O O O Ge O O O V V O O O V Ge O O", "tags": "100010111110100100110000101010101110111100001000010111000110101000100110121112112212122212122221121221112221121211222221211111121211212222111122111111111111111111111111111", "positions_angstrom": [[10.16, 0.051, 10.057], [2.773, 7.508, 6.191], [5.548, 6.995, 6.995], [3.584, 1.217, 7.936], [2.473, 2.102, 10.075], [3.217, 6.475, 8.701], [10.334, 4.979, 10.697], [2.552, 2.755, 12.571], [3.862, 10.357, 10.274], [4.273, 10.024, 11.827], [8.24, 2.529, 9.319], [2.497, 7.604, 7.791], [1.956, 1.297, 13.067], [8.548, 8.969, 6.033], [0.393, 4.509, 6.77], [10.199, 8.929, 12.206], [6.854, 7.806, 7.507], [10.115, 5.268, 9.133], [3.758, 1.277, 9.513], [4.324, 8.412, 11.975], [9.142, 8.653, 8.603], [6.147, 5.694, 6.234], [2.276, 0.732, 5.804], [8.913, 0.657, 7.57], [1.302, 4.355, 10.938], [10.33, 0.14, 5.426], [0.602, 0.954, 12.238], [8.212, 4.478, 7.477], [9.985, 10.44, 11.679], [4.796, 1.503, 5.654], [9.159, 4.027, 11.256], [2.027, 4.667, 6.723], [3.125, 6.733, 10.279], [8.484, 0.182, 12.196], [5.116, 2.106, 9.862], [0.05, 9.358, 9.024], [5.284, 3.722, 9.684], [3.154, 0.21, 12.803], [5.78, 0.048, 12.109], [1.866, 7.647, 12.335], [6.69, 4.342, 6.934], [7.545, 0.778, 5.31], [4.416, 7.71, 6.039], [2.776, 3.269, 6.314], [7.128, 0.646, 11.455], [5.593, 3.934, 8.076], [2.401, 5.958, 5.756], [9.656, 5.201, 7.585], [9.346, 6.672, 6.974], [7.186, 2.243, 11.7], [8.824, 0.057, 6.038], [2.587, 3.397, 11.05], [0.52, 7.778, 11.467], [0.842, 8.267, 9.941], [1.202, 10.078, 6.131], [2.55, 5.073, 8.212], [4.798, 6.534, 8.355], [10.23, 6.38, 11.484], [3.934, 4.2, 10.506], [6.364, 1.635, 6.067], [6.606, 4.346, 10.386], [6.475, 1.238, 7.649], [7.829, 3.319, 10.698], [3.366, 1.736, 6.421], [7.773, 1.135, 8.632], [0.888, 9.844, 7.722], [3.315, 7.164, 11.816], [8.456, 7.984, 7.299], [6.737, 3.186, 5.822], [3.655, 5.932, 12.842], [7.286, 0.209, 9.882], [1.851, 8.677, 5.538], [6.726, 6.135, 19.259], [4.75, 2.228, 24.264], [8.336, 4.833, 19.128], [8.038, 3.466, 20.618], [1.132, 8.584, 20.535], [2.999, 1.08, 24.688], [1.362, 1.284, 14.602], [9.991, 4.351, 21.035], [2.996, 10.146, 23.161], [6.502, 10.144, 23.159], [9.707, 7.249, 15.25], [4.749, 3.481, 22.683], [5.055, 10.383, 18.752], [6.502, 8.771, 24.629], [10.0, 8.77, 24.64], [8.26, 8.733, 22.678], [6.474, 2.115, 21.057], [2.997, 6.332, 24.69], [6.489, 9.935, 20.93], [4.75, 0.757, 22.874], [9.997, 4.89, 23.165], [8.249, 6.009, 22.87], [6.5, 1.079, 24.687], [3.021, 9.276, 20.72], [8.334, 8.575, 20.554], [4.749, 7.479, 24.261], [9.517, 8.238, 17.227], [1.241, 8.733, 22.678], [8.252, 3.483, 22.681], [8.662, 1.893, 19.612], [6.417, 4.787, 20.909], [8.279, 9.901, 19.017], [1.248, 0.76, 22.872], [2.996, 4.892, 23.168], [4.748, 6.006, 22.875], [1.598, 3.161, 20.632], [3.888, 4.078, 18.77], [6.501, 3.521, 24.636], [0.869, 1.476, 20.01], [8.251, 0.76, 22.869], [8.798, 0.806, 15.113], [7.943, 8.991, 16.381], [1.248, 3.482, 22.685], [2.995, 8.772, 24.629], [6.499, 6.331, 24.688], [8.251, 2.227, 24.263], [6.499, 4.893, 23.164], [4.958, 6.853, 16.638], [4.75, 8.731, 22.678], [3.195, 6.339, 17.666], [5.61, 7.811, 18.26], [6.803, 0.886, 19.392], [9.053, 4.676, 15.538], [10.009, 9.899, 21.018], [3.08, 4.632, 21.077], [8.251, 7.479, 24.26], [10.494, 1.357, 17.165], [9.995, 3.519, 24.639], [10.057, 0.56, 19.027], [4.741, 3.254, 20.584], [1.246, 7.48, 24.262], [8.451, 7.291, 18.766], [9.996, 6.327, 24.69], [9.999, 10.141, 23.163], [9.999, 1.076, 24.69], [1.247, 6.007, 22.874], [4.915, 8.71, 20.175], [5.738, 5.283, 17.706], [10.46, 6.276, 17.41], [10.205, 5.739, 19.502], [2.999, 3.522, 24.64], [1.248, 2.226, 24.267], [6.306, 3.511, 15.98], [7.145, 1.15, 17.386], [7.199, 4.77, 15.146], [7.091, 4.492, 13.6], [3.265, 2.043, 20.732], [6.022, 2.843, 18.882], [4.229, 2.089, 16.918], [4.218, 6.669, 19.995], [0.163, 9.572, 15.964], [3.086, 5.973, 14.542], [10.322, 5.815, 15.72], [4.035, 5.024, 15.485], [9.925, 7.271, 20.848], [5.695, 10.364, 15.631], [5.217, 3.515, 17.451], [3.283, 10.078, 16.734], [3.546, 7.462, 15.143], [1.358, 5.537, 14.88], [4.614, 0.38, 17.012], [10.493, 0.676, 15.622], [1.6, 6.795, 19.768], [1.274, 4.465, 19.119], [0.307, 9.102, 18.644], [3.017, 5.715, 19.219], [7.407, 0.107, 16.051], [6.608, 7.49, 20.718], [6.535, 6.358, 15.454]]}, "structure_after_r2SCAN": {"cell_angstrom": [10.5, 10.5, 30.0], "elements": "O Si Si O O Si Si O O Si O O Si O O O O O Si O O O O O O O O O Si O O Si O O O Si Si O O O Si O O O Si O O Si O O Si Si Si O Si O O O O Si O O Si Si Si O Si Si O O O O Hf Hf O Hf Hf O O O Hf Hf O O O O O O O O O O Hf O O O Hf Hf Hf O O O O O O Hf O Hf O O O O O O O O O Hf Hf Hf O O O Hf O O O Hf O O Hf Hf Hf O O Hf O O Hf O O Hf O Hf O O V O O O O O O V V O O O Ge O O O V V O O O V Ge O O", "tags": "100010111110100100110000101010101110111100001000010111000110101000100110121112112212122212122221121221112221121211222221211111121211212222111122111111111111111111111111111", "positions_angstrom": [[10.24, 0.057, 10.084], [2.773, 7.508, 6.191], [5.548, 6.995, 6.995], [3.584, 1.217, 7.936], [2.512, 2.168, 10.021], [3.217, 6.475, 8.701], [10.375, 5.014, 10.692], [2.704, 2.849, 12.472], [3.931, 10.397, 10.229], [4.372, 10.064, 11.766], [8.253, 2.528, 9.299], [2.497, 7.604, 7.791], [2.135, 1.406, 12.975], [8.548, 8.969, 6.033], [0.393, 4.509, 6.77], [10.412, 8.978, 12.254], [6.854, 7.806, 7.507], [10.115, 5.268, 9.133], [3.8, 1.323, 9.498], [4.38, 8.469, 11.91], [9.142, 8.653, 8.603], [6.147, 5.694, 6.234], [2.276, 0.732, 5.804], [8.913, 0.657, 7.57], [1.365, 4.435, 10.904], [10.33, 0.14, 5.426], [0.707, 1.016, 12.296], [8.212, 4.478, 7.477], [10.116, 10.469, 11.716], [4.796, 1.503, 5.654], [9.254, 3.99, 11.217], [2.027, 4.667, 6.723], [3.173, 6.738, 10.276], [8.594, 0.165, 12.204], [5.156, 2.138, 9.878], [0.05, 9.358, 9.024], [5.344, 3.748, 9.683], [3.272, 0.273, 12.733], [5.876, 0.058, 12.098], [1.966, 7.508, 12.336], [6.69, 4.342, 6.934], [7.545, 0.778, 5.31], [4.416, 7.71, 6.039], [2.776, 3.269, 6.314], [7.238, 0.641, 11.469], [5.593, 3.934, 8.076], [2.401, 5.958, 5.756], [9.656, 5.201, 7.585], [9.346, 6.672, 6.974], [7.286, 2.238, 11.709], [8.824, 0.057, 6.038], [2.648, 3.481, 10.967], [0.622, 7.768, 11.48], [0.861, 8.262, 9.936], [1.202, 10.078, 6.131], [2.55, 5.073, 8.212], [4.798, 6.534, 8.355], [10.248, 6.412, 11.484], [3.995, 4.272, 10.447], [6.364, 1.635, 6.067], [6.674, 4.344, 10.39], [6.475, 1.238, 7.649], [7.901, 3.316, 10.691], [3.366, 1.736, 6.421], [7.773, 1.135, 8.632], [0.888, 9.844, 7.722], [3.448, 7.164, 11.807], [8.456, 7.984, 7.299], [6.737, 3.186, 5.822], [4.085, 6.055, 12.814], [7.347, 0.205, 9.892], [1.851, 8.677, 5.538], [7.908, 6.26, 19.294], [5.996, 2.37, 24.279], [9.552, 4.964, 19.175], [9.254, 3.575, 20.623], [2.347, 8.734, 20.551], [4.245, 1.222, 24.703], [1.786, 1.541, 14.561], [11.239, 4.453, 21.04], [4.242, 10.288, 23.176], [7.748, 10.286, 23.174], [10.867, 7.399, 15.294], [5.995, 3.623, 22.697], [6.13, 10.497, 18.998], [7.748, 8.913, 24.644], [11.246, 8.912, 24.655], [9.506, 8.875, 22.692], [7.682, 2.228, 21.089], [4.243, 6.474, 24.704], [7.776, 10.048, 20.97], [5.996, 0.898, 22.888], [11.243, 5.032, 23.18], [9.495, 6.151, 22.884], [7.746, 1.221, 24.702], [4.228, 9.413, 20.837], [9.54, 8.71, 20.579], [5.995, 7.621, 24.276], [10.63, 8.358, 17.304], [2.487, 8.875, 22.692], [9.498, 3.625, 22.695], [9.843, 1.964, 19.648], [7.631, 4.902, 20.933], [9.48, 9.998, 18.965], [2.494, 0.902, 22.887], [4.242, 5.034, 23.182], [5.994, 6.148, 22.889], [2.822, 3.298, 20.646], [5.144, 4.208, 18.808], [7.747, 3.663, 24.65], [2.143, 1.682, 19.809], [9.497, 0.902, 22.884], [9.433, 0.694, 15.129], [8.916, 8.833, 16.472], [2.494, 3.624, 22.7], [4.241, 8.914, 24.644], [7.745, 6.473, 24.703], [9.497, 2.368, 24.278], [7.745, 5.035, 23.179], [6.153, 7.078, 16.646], [5.996, 8.873, 22.692], [4.46, 6.428, 17.686], [6.803, 7.942, 18.322], [7.996, 0.977, 19.423], [10.053, 4.832, 15.552], [11.234, 10.076, 21.011], [4.304, 4.774, 21.077], [9.497, 7.621, 24.275], [11.159, 1.601, 17.155], [11.241, 3.661, 24.654], [11.264, 0.687, 19.014], [5.975, 3.374, 20.615], [2.492, 7.622, 24.276], [9.633, 7.413, 18.876], [11.242, 6.469, 24.704], [11.245, 10.283, 23.178], [11.245, 1.218, 24.705], [2.493, 6.149, 22.888], [6.111, 8.808, 20.324], [6.973, 5.443, 17.665], [11.522, 6.399, 17.472], [11.424, 5.883, 19.556], [4.245, 3.663, 24.655], [2.494, 2.368, 24.282], [7.379, 3.579, 15.979], [7.945, 1.057, 17.389], [8.217, 4.872, 15.125], [8.121, 4.521, 13.595], [4.48, 2.184, 20.807], [7.298, 2.985, 18.912], [5.383, 2.169, 17.086], [5.405, 6.819, 20.05], [1.039, 9.792, 16.045], [4.082, 6.07, 14.614], [11.36, 5.924, 15.783], [5.147, 5.078, 15.324], [11.169, 7.419, 20.902], [6.468, 9.971, 15.958], [6.416, 3.632, 17.503], [4.144, 10.299, 17.203], [4.602, 7.55, 15.222], [2.416, 5.547, 15.099], [5.585, 0.445, 17.3], [11.104, 0.838, 15.658], [2.823, 6.971, 19.744], [2.537, 4.647, 19.145], [1.496, 9.224, 18.666], [4.218, 5.841, 19.248], [8.196, -0.129, 16.164], [7.831, 7.594, 20.786], [7.565, 6.472, 15.33]]}, "run_times": ["melt and quench of 2 cells with the learned potential PET-MAD, 64 runs (171 atoms): 2,425 to 5,981 s each on 4 vCPUs (AMD EPYC, Intel Xeon).", "r²SCAN relaxation, 128 runs (171 atoms): 120 to 1,253 s each on 16 vCPUs (AMD EPYC, Intel Xeon).", "HSE06 single point, 4 runs (171 atoms): 640 to 1,909 s each on 16 vCPUs (AMD EPYC, Intel Xeon)."]}